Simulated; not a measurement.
{"formula": "Cs2Y2NpS6", "space_group": "C2/m", "property": "magnetic ground state among collinear orders", "method": {"name": "r²SCAN+rVV10", "program": "dft", "known_error": "On compounds of Ce, Yb and the actinides in our tests, it told rightly whether a magnet has a net moment or is an antiferromagnet in 29 of 41, and gave moments to 30 of 43 that have no magnetic order."}, "notes": ["The moments are spins alone, and a site's is that within a sphere whose radius is about 0.4 of its atom's shortest bond.", "The values with spin–orbit coupling rest on a further run, with no atom moved and the spins started along c. All the others leave it out. A small change in an actinide's spin doesn't show that the coupling matters little.", "A partly filled 5f shell has several states in r²SCAN, and a calculation can end in one that is up to 0.1 eV per atom above the lowest, with another gap and another ranking of the magnetic orders.", "The moments on neptunium are the spins alone, without the orbital moment, which opposes the spin and is usually as large or larger. The real moments on neptunium, and their order, may be quite different, or they may vanish.", "r²SCAN puts the filled 5f levels of neptunium too high and the empty ones too low, so the real gap may be much wider than r²SCAN's.", "With spin–orbit coupling a gap in r²SCAN+rVV10 is usually too narrow, so it needn't be nearer the real one than the gap without."], "caution": "Some of these results are doubtful; see the notes after them.", "values": {"magnetic_order": "antiferromagnetic", "kind_of_order_is_decided_in_this_method": false, "net_moment_μB_per_formula_unit": 0.0, "site_moments_μB": {"Np": [2.94, -2.94]}, "with_spin_orbit": {"sizes_of_spin_moments_μB": {"Np": 2.78}}, "without_it_on_the_same_k_points": {"sizes_of_spin_moments_μB": {"Np": 2.94}}, "list_of_orders": [{"order": "the ground state's order (spins opposed in 2/3 of the Np–Np pairs at 6.93 Å and none at 8.53 Å)", "energy_meV_per_magnetic_atom": -1.3}, {"order": "spins opposed in 2/3 of the Np–Np pairs at 6.93 Å and all at 8.53 Å", "energy_meV_per_magnetic_atom": -0.5}, {"order": "spins opposed in none of the Np–Np pairs at 6.93 Å and all at 8.53 Å", "energy_meV_per_magnetic_atom": -0.1}, {"order": "parallel spins", "energy_meV_per_magnetic_atom": 0}]}, "structure": {"cell": {"a": 6.95, "b": 12.032, "c": 8.5, "beta": 106.15}, "sites": [["Cs", "4g", 0, 0.1685, 0], ["Y", "4h", 0, 0.3336, 0.5], ["Np", "2c", 0, 0, 0.5], ["S", "4i", 0.2671, 0, 0.3215], ["S", "8j", 0.2246, 0.1645, 0.6787]], "relaxed_in": "r²SCAN+rVV10", "starting_structure": "a calculated one from the Alexandria database"}, "ground_state": {"method": "r²SCAN+rVV10", "program": "dft", "energy_above_hull_meV_per_atom": 0}, "notes_on_the_results": {"notes": ["By their coarse meshes of k-points, the list's energies can be several meV off.", "The magnetic order is undecided, since the orders that were compared may have ended in different structures or states. The values are for the one that ends lowest. Spins are opposed in 2/3 of the Np–Np pairs at 6.95 Å and in none at 8.50 Å. The spins form alternating (110) layers, 5.8 Å apart. With its spins parallel, the net moment is 3.00 μB per formula unit, which counts the spin outside the spheres too.", "This is the lowest state found from seven collinear starts. The list's distances and energies, per Np, are from rougher runs with fewer k-points, on the structure relaxed from parallel spins. With the two compared states relaxed and with the full k-points, this state lies 227 meV per Np below parallel spins. The list leaves out the state without moments, which lies at +2080.", "The spins lie far apart for so large a coupling. So the final difference probably comes from a distortion or a state that only one of the orders reached."]}}